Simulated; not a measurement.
{"formula": "SiC", "space_group": "P6_3mc", "property": "point defect", "of": {"defect": "Y on C's site", "site": ["C", "2a", 0, 0, 0.1874]}, "method": {"name": "HSE06 supercell at one k-point, with the atoms relaxed from where r²SCAN left them after a search in PBEsol, and corrected for its size, with r²SCAN's changes of energy in a larger supercell of 184 atoms", "program": "VASP 6.6.1, with our DFT code for the band gap and the permittivities, and pydefect 0.10.1 for the correction", "known_error": "This sort of defect wasn't checked systematically, but donors' levels deeper than 0.1 eV were 0.3 eV from measured ones on average, and anion vacancies' 0.5 eV; those tests had no larger supercell and no relaxation in the hybrid. This method failed a later check on impurities of many sorts, though it would have passed without the cases in Ge. It missed 11 of 52 measured levels, and we allowed at most a fifth. With each missed one put at a band edge, it was off by 17% of the gap on average, and a guess of mid-gap by 24%. That leaves out 54 more, which it hadn't settled or hadn't been run for. Of the 33 in hosts other than Ge it missed 2, and was off by 9%, against that guess's 24%."}, "notes": ["The remaining notes are on the crystal's structure and ground state.", "A crystal with this formula and space group has been made, but this one began from another, predicted structure, and needn't have the same arrangement of atoms.", "The gap in r²SCAN is typically 20 to 30% too narrow, by our tests."], "caution": "Some of these results are doubtful; see the notes after them.", "structure": {"cell": {"a": 3.078, "c": 10.076}, "sites": [["Si", "2a", 0, 0, 0], ["Si", "2b", "1/3", "2/3", 0.2501], ["C", "2a", 0, 0, 0.1874], ["C", "2b", "1/3", "2/3", 0.4381]], "relaxed_in": "r²SCAN", "starting_structure": "a calculated one from the Alexandria database"}, "values": {"host_band_gap_eV": 3.14, "stable_charges": [3, 2, 1, -1], "further_charges_may_be_stable": true, "transition_levels": [{"charges": "+3/+2", "above_valence_band_eV": 1.22, "below_conduction_band_eV": 1.93}, {"charges": "+2/+1", "above_valence_band_eV": 1.95, "below_conduction_band_eV": 1.19}, {"charges": "+1/-1", "above_valence_band_eV": 2.56, "below_conduction_band_eV": 0.58}]}, "ground_state": {"method": "r²SCAN", "program": "our DFT code", "energy_above_hull_meV_per_atom": 0, "magnetic_order": "none"}, "notes_on_the_results": {"notes": ["Charges from +3 to −1 were calculated, in a supercell of 96 atoms whose images lie 10.1 Å apart. There, at one mean-value k-point, away from Γ, VASP relaxed 39 defect structures with PBEsol, and then, with r²SCAN, the best at each charge that the defect held. A relaxation stops, often at its first step in the second functional, once it is predicted to gain under 4 meV more in the first or 8 meV in the second, and that gain is counted. One that runs out of steps may have up to 50 meV left. The size correction (after Kumagai and Oba) uses a static permittivity of 9.8 to 10.4 by axis. Each of two sites of C had its own search through the charges. The numbers here are for the site C1, on which the defect costs least in r²SCAN, to within 0.05 eV, at a charge of +1.", "VASP then relaxed the perfect cell and five of the defect's structures in HSE06, on the same lattice. The perfect cell's atoms hardly moved. The valence-band top is the perfect cell's highest level, moved by r²SCAN's step from its k-point to the true top, and the gap of 3.1 eV is HSE06's by our DFT code.", "With r²SCAN, VASP also relaxed the states that are stable or nearly so in a larger supercell, of 184 atoms whose images lie 13.0 Å apart, and corrected them likewise. That changed their energies by −0.09 eV at +3, −0.07 eV at +2, −0.04 eV at +1, −0.08 eV at 0 and −0.17 eV at −1. HSE06 wasn't run in that cell, and its energies at those charges are given the same changes.", "As the Fermi level rises through the gap, the defect's charge goes from +3 to +2, then +1, then −1. (+3/+2) lies 1.22 eV above the valence-band top and 1.93 eV below the conduction-band bottom. (+2/+1) lies 1.95 eV above the valence-band top and 1.19 eV below the conduction-band bottom. (+1/−1) lies 2.56 eV above the valence-band top and 0.58 eV below the conduction-band bottom. It takes more than one electron at once, but there the charge 0 lies 0.07 eV higher, so near that a negative U isn't shown.", "Counting from the valence-band top, the study from r²SCAN's energies, in the same gap, has (+3/+2) at 1.28 eV; (+2/+1) at 2.09 eV; (+1/−1) at 2.62 eV.", "At a charge of −1, it has 5 C at 2.41 to 2.82 Å and 5 Si at 2.52 to 2.77 Å, where C had 4 Si at 1.89 Å, and lies 0.9 Å off the site, and 2 Si atoms have moved 1.0 Å away from the defect's site. At a charge of +1, it has 5 Si at 2.37 to 2.81 Å and 4 C at 2.38 to 2.88 Å, where C had 4 Si at 1.89 Å and 1 C at 3.08 Å, and lies 0.9 Å off the site, and one Si atom has moved 1.2 Å away from the defect's site. At a charge of +2, with one unpaired electron and 73% of the atoms' spin on one Y and two Si, it has 6 Si at 2.36 to 2.87 Å and 4 C at 2.44 to 2.70 Å, where C had 4 Si at 1.89 Å, and lies 1.0 Å off the site, and one Si atom has moved 1.2 Å away from the defect's site. At a charge of +3, it has 6 Si at 2.35 to 2.86 Å and 4 C at 2.42 to 2.70 Å, where C had 4 Si at 1.89 Å, and lies 1.0 Å off the site, and one Si atom has moved 1.2 Å away from the defect's site.", "The defect's own relaxation in HSE06 gained 0.01 eV at +3, 0.02 eV at +2, 0.01 eV at +1, 0.02 eV at 0 and 0.02 eV at −1.", "The following capture's numbers are only for information, and aren't settled, since one of its two states isn't counted as stable. At a charge of −1 the defect can capture a hole from the valence-band top, which frees 2.50 eV. The atoms then move, by 0.8 amu^½ Å in mass-weighted distance, and give 0.25 eV to phonons, so the emission peaks at 2.24 eV. Of that relaxation, 0.08 eV is the correction for the cell's size, mostly for the ions' polarisation beyond it. The motion and its forces are only those within the cell. By the forces that set off that motion, the phonons' mean energy is 78 meV, and so the Huang–Rhys factor is 3.3. That makes the band 0.33 eV wide at half its height in the cold, and 0.35 eV at 300 K. The two states' parabolas cross 5.0 eV up, which is the classical barrier to capture without light. Any error in HSE06's gap passes into these energies. This capture is at the level (0/−1), 2.50 eV above the valence-band top and 0.64 eV below the conduction-band bottom. That isn't among the levels above, since the state at a charge of 0 misses being stable by 0.07 eV where it comes nearest. In that state, with one unpaired electron and 50% of the atoms' spin on two Si, it has 5 C at 2.42 to 2.85 Å and 5 Si at 2.49 to 2.76 Å, where C had 4 Si at 1.89 Å, and lies 1.0 Å off the site, and 2 Si atoms have moved 1.0 Å away from the defect's site.", "The levels on the other site are only for information, and are from r²SCAN's energies in the first supercell, counted from HSE06's valence-band top. On C2 it costs 0.74 eV more in mid-gap, and has (+3/+2) at 1.05 eV; (+2/+1) at 1.78 eV; (+1/0) at 2.22 eV; (0/−1) at 2.38 eV.", "No charge more positive than +3 was calculated, though it may reach one, so a level may be missing. Only the nearest neighbours are listed, so longer bonds may be left out. An element's sites are numbered in the order in which the structure lists them.", "HSE06 often makes so wide a gap too narrow, by a few tenths of an eV or, in the widest, by over 2 eV, so levels may lie further from one edge or both than is given, and one just inside the true gap may be missed.", "The functionals r²SCAN, HSE06 and DD-RSH-CAM agree that this defect can turn positive (a donor level) or negative (an acceptor level), and that it is stable at a charge of +3, +2, +1 and −1. A level counts here however deep it is, and needn't dope the crystal. Further charges may be stable in each. Of the levels that can be compared, (+2/+1) differs most: r²SCAN, HSE06 and DD-RSH-CAM put it 67%, 62% and 62% of the way up their gaps, and differ by 5% of the gap. These results aren't independent: each hybrid starts from r²SCAN's structures and spins and tries no other charge, and r²SCAN takes HSE06's band edges.", "Across a series of dopants on C's site in this crystal, r²SCAN, HSE06 and DD-RSH-CAM mostly agree on the trend of the levels that all three give as values. Among 26 dopants, 612 pairs of those levels have the same charges and lie at least 5% of the gap apart in some functional, and all three put 551 of these pairs in the same order. That leaves out any level that one of them doesn't settle, on which they may agree less. On whether a dopant can turn positive, negative, both or neither anywhere in the gap, they agree for 20 of the 24 whose stable charges all three give."]}, "run_times": {"this_property": ["Our DFT code, r²SCAN single point (8 atoms, 192 k-points): 10 s on 4 vCPUs (Intel Xeon).", "Our DFT code, HSE06 single point with band energies (8 atoms, 192 k-points, bands at 2 k-points): 10 s on 16 vCPUs (Intel Xeon).", "Our DFT code, r²SCAN single point with band energies (8 atoms, 300 k-points, bands at 4 k-points): 7 s on 4 vCPUs (Intel Xeon).", "Our DFT code, r²SCAN DFPT Γ-point phonons, permittivity and Born charges with their ground state (8 atoms, 192 k-points, further k-points of its own for the field's response): 13 s on 16 vCPUs (Intel Xeon).", "pydefect, finite-size charge corrections, 56 runs: 1 to 4 s each on 4 vCPUs (AMD EPYC), summing to 2.3 min.", "Its runs, timed or not, include those on the perfect crystal, and the semilocal search for the defect's structures."]}}